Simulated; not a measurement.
{"formula": "Tl2O3", "space_group": "Ia-3", "property": "optical response and colour of a metal", "method": {"name": "r²SCAN", "program": "our DFT code", "known_error": "In our tests on 21 metals, its reflectance near 633 nm missed the measured one by 4 percentage points in the median, but by 19 to 28 in copper, TiN and AuAl₂, and in an earlier test by 38 in VN."}, "notes": ["The spectrum is that of independent particles, without local fields or spin–orbit coupling. The free electrons' damping isn't calculated, but taken as 0.1 eV. The transitions between bands are smeared by 0.1 eV, and their lifetimes, which would smooth peaks and dips, are left out.", "A reflectance is a flat surface's at normal incidence, and the colour is that of its mirror reflection in daylight. They and ε are means over polarisations. The film is free-standing and has that mean ε, and the sunlight is AM1.5G. The sphere is far smaller than the wavelength, and a value for a range is a mean over photon energy."], "caution": "Some of these results are doubtful; see the notes after them.", "structure": {"cell": {"a": 10.604}, "sites": [["Tl", "8a", 0, 0, 0], ["Tl", "24d", 0.2831, 0, 0.25], ["O", "48e", 0.0958, 0.1387, 0.6329]], "relaxed_in": "r²SCAN", "starting_structure": "a measured one from the Crystallography Open Database"}, "values": {"unscreened_plasma_energy_of_free_electrons_eV": null, "lowest_plasmon_eV": null, "interband_onset_eV": 0.37, "reflectance_percent": {"450 nm": 20, "550 nm": 21, "633 nm": 21, "650 nm": 21}, "permittivity_at_633_nm": {"ε1": 6.1, "ε2": 3.0}, "interband_ε2": {"0.5 eV": 1.6, "0.75 eV": 1.2, "1 eV": 1.2, "1.25 eV": 2.7, "1.5 eV": 2.9, "2 eV": 3.0, "3 eV": 3.1, "5 eV": 3.6}, "colour_CIELAB": {"L*": 53, "a*": 0, "b*": 1, "C*": 1}, "sunlight_absorbed_by_an_opaque_piece_percent": 79, "daylight_through_a_10_nm_film_percent": 70, "absorption_of_a_small_sphere_in_water_um2_per_um3": {"400 to 700 nm": 8.4, "700 to 1350 nm": 3.2}, "mean_interband_ε2_from_800_to_2500_nm": 1.9}, "ground_state": {"method": "r²SCAN", "program": "our DFT code", "energy_above_hull_meV_per_atom": 0, "magnetic_order": "none"}, "notes_on_the_results": {"notes": ["In this method it is a semimetal, whose few free carriers depend on how the Fermi level is smeared. Their plasma energy comes out about 0.7 eV, which is too rough to count as a value, and the plasmon gets none either.", "Up to 8 eV, the mean ε₂ of the transitions between bands has local peaks of 1.7 at 0.6 eV, 4.2 at 4.5 eV and 5.0 at 7.3 eV. It first reaches 1 at 0.37 eV.", "The absorption of a small sphere of it in water has no strong, clear peak between 0.5 and 5 eV, but rises to 29 μm² per μm³ by 5 eV. The sphere's plasmon needs ε₁ near −3.5 and a small ε₂.", "The remaining notes are on the crystal's structure and ground state.", "Only estimates put some other structures of this formula higher, so one may still be lower. They rest partly on a stored DFT result in ABINIT's r²SCAN, shifted by a fit to the scale of our DFT code's r²SCAN, and partly on a structure that a learned potential relaxed, and DFT didn't.", "The ground state's bands, in r²SCAN, touch or overlap only slightly, and that functional can close a real gap.", "Spin–orbit coupling takes the ground state's density of states at the Fermi level from 0.05 to 0.00 per eV per atom."]}, "run_times": {"this_property": ["Our DFT code, r²SCAN single point with independent-particle optics (40 atoms, 5×5×5 k-mesh, 358 bands, k·p interpolation between the k-points): 2.0 min on 16 vCPUs (AMD EPYC)."]}}